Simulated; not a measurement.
{"formula": "Co2NpBr8", "space_group": "C2/m", "property": "effective masses", "method": {"name": "r²SCAN+U+rVV10 without spin–orbit coupling or phonons, as the bare bands' conductivity masses, averaged over each edge's carriers at 300 K", "program": "The DFT code and BoltzTraP2 26.3.1", "known_error": "We have no test on magnets or on bands as narrow as its electrons', whose masses depend strongly on the functional and the U, and whose real carriers often hop as small polarons."}, "notes": ["A carrier's mass is the harmonic mean over directions.", "The distance to the next band is the least at one k-point, among the states within 0.1 eV of the edge.", "The masses are averaged over magnetic domains.", "A density-of-states mass is that of one band with both spins which would hold as many carriers.", "The moments are held in their order, which a real crystal may have lost at 300 K. Another order, even of nearly the same energy, can halve or double a heavy mass.", "Values are capped at 50 mₑ. A heavier mass is only rough, and the interpolation's noise can make it far too light.", "These masses can depend strongly on the U, and with the same U two codes differed by a quarter in one of our tests. Real carriers in such a crystal may hop as small polarons, which are left out.", "In reality an actinide's 5f bands are much changed by spin–orbit coupling and by correlation, which are left out, so the figures for any edge that is made of them are only a rough guide.", "The remaining notes are on the crystal's structure and ground state.", "A partly filled 5f shell has several states in r²SCAN, and a calculation can end in one that is up to 0.1 eV per atom above the lowest, with another gap and another ranking of the magnetic orders.", "The ground state's moments on neptunium are the spins alone, without the orbital moments that spin–orbit coupling brings. The real moments on neptunium, and their order, may be quite different, or they may vanish.", "r²SCAN puts the filled 5f levels of neptunium too high and the empty ones too low, so the real gap may be much wider than r²SCAN's, as it was by 1.5 to 2 eV in our tests of three dioxides.", "r²SCAN+U+rVV10 can choose the wrong magnetic order, or give one to a crystal that really has none."], "caution": "Some of these results are doubtful; see the notes after them.", "values": {"electron_mass_mₑ": 19, "electron_masses_by_direction_mₑ": {"at 8° from a": 13, "at 8° from the normal to the ab plane": 18, "along b": 34}, "electron_density_of_states_mass_mₑ": 9.6, "effective_density_of_conduction_states_at_300_K_per_cm3": 7.4e+20, "distance_to_the_next_conduction_band_of_its_spin_eV": 0.0, "distance_to_the_conduction_bottom_of_the_other_spin_eV": 0.62, "hole_mass_mₑ": 2.4, "hole_masses_by_direction_mₑ": {"along b": 0.97, "at 17° from [101]": 4.9, "at 22° from [10−1]": "over 50"}, "hole_density_of_states_mass_mₑ": 3.7, "effective_density_of_valence_states_at_300_K_per_cm3": 1.8e+20, "distance_to_the_next_valence_band_of_its_spin_eV": 0.11, "distance_to_the_valence_top_of_the_other_spin_eV": 0.03}, "structure": {"cell": {"a": 13.621, "b": 7.82, "c": 6.473, "beta": 93.25}, "sites": [["Co", "4i", 0.178, 0, 0.621], ["Np", "2a", 0, 0, 0], ["Br", "4i", 0.1756, 0, 0.2421], ["Br", "4i", 0.3424, 0, 0.7295], ["Br", "8j", 0.0829, 0.2422, 0.7491]], "relaxed_in": "r²SCAN+U+rVV10 (U = 2.3 eV on Co)", "starting_structure": "a calculated one from the Alexandria database"}, "ground_state": {"method": "r²SCAN+U+rVV10", "program": "dft", "energy_above_hull_meV_per_atom": 88, "magnetic_order": "ferrimagnetic"}, "notes_on_the_results": {"notes": ["Holes: 0.97 mₑ along b, 4.92 at 17° from [101] and 65 at 22° from [10−1], with a harmonic mean of 2.41. Their density-of-states mass, that of one band with both spins which would hold as many carriers as all their valleys do, is 3.66 mₑ. At the edge's own wavevector, the next band of its spin lies 0.23 eV lower. Among the states within 0.1 eV of the edge, that vertical distance falls to about 0.11 eV. The other spin's edge lies about 0.03 eV lower.", "The gap of these bands, 1.00 eV, is well under HSE06's, 1.90, so their edges may be other states than the real ones, or have other shapes.", "The magnetic cell is twice as large as the crystal's primitive cell. That folds the bands, so the next band can be the same one, brought from another wavevector.", "The interpolation failed our checks on a uniform k-mesh of 96 points, so these masses are from one of 240, with any finer points near the band edges.", "The remaining notes are on the crystal's structure and ground state.", "The crystal's relaxation moved far from the starting structure."]}, "run_times": {"this_property": ["r²SCAN+U+rVV10 single point with band energies, 19 runs (22 atoms, 64 k-points, spin-polarised): from 3.2 min (bands at 7 k-points) to 12 min (bands at 263 k-points) on 16 vCPUs, summing to 2.3 h.", "BoltzTraP2, band interpolation and Boltzmann transport (22 atoms, 24 bands, 582 irreducible k-points): 10 s on 4 vCPUs (Intel Xeon).", "BoltzTraP2, band interpolation and Boltzmann transport (22 atoms, 24 bands, 1,653 irreducible k-points): 2.0 min on 32 vCPUs (AMD EPYC).", "Together these used 38 vCPU-hours."]}}